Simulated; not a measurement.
{"series": "The ions of NbOFₙ, in the gas", "what_changes": "the number of F ligands, n", "about": "These values are gathered from the members' own records, and the series may have further members that aren't given here. A pair of members is compared in the methods that have both. The methods disagree on it if two put it in opposite orders, each by more than any stated margin, and it's otherwise too close to tell if one is within that margin. Signs are counted likewise. A percentage is null where the mean size is within the margin. Agreement between methods doesn't show that they're right.", "quantities": [{"quantity": "the vertical ionisation energy, in eV", "methods_and_checks": ["Single points in PySCF, in a triple-zeta basis with diffuse functions (quadruple zeta for CCSD(T)), on ωB97X-D3(BJ) structures, with a shared spin–orbit shift and, unless the value is vertical, zero-point energy. A member may never have been made. The check that follows covers only the members that are marked as within it. On 24 measured vertical ionisation energies of transition metals' compounds (d⁰ and d¹⁰ halides and oxides, metallocenes and two carbonyls), ωB97M-V is off by a mean of 0.22 eV (2.3%), which passes the limit of 5% that was set beforehand, as do its trends."], "members": [{"member": "NbO", "ωB97M-V": 7.02, "PBE0-D3(BJ)": 7.31, "r²SCAN-D4": 7.48, "B2GP-PLYP-D3(BJ)": 7.1, "CCSD(T)": 7.18}, {"member": "NbOF", "ωB97M-V": 8.02, "PBE0-D3(BJ)": 8.14, "r²SCAN-D4": 8.14, "B2GP-PLYP-D3(BJ)": 7.94, "CCSD(T)": 8.01}, {"member": "NbOF2", "ωB97M-V": 9.18, "PBE0-D3(BJ)": 9.22, "r²SCAN-D4": 9.09, "B2GP-PLYP-D3(BJ)": 9.04, "CCSD(T)": 9.12}, {"member": "NbOF3", "ωB97M-V": 13.1, "PBE0-D3(BJ)": 12.96, "r²SCAN-D4": 12.78, "B2GP-PLYP-D3(BJ)": 13.43, "CCSD(T)": 13.42}], "agreement": {"margin": 0.05, "all methods": {"on_each_member's_sign": {"agree": 4, "disagree": 0}, "on_each_pair's_order": {"agree": 6, "disagree": 0}}, "PBE0-D3(BJ) against ωB97M-V": {"on_each_member's_sign": {"agree": 4, "disagree": 0}, "on_each_pair's_order": {"agree": 6, "disagree": 0}, "mean_difference": 0.0775, "mean_absolute_difference_as_percent_of_the_mean_size": 1.6, "mean_absolute_difference_in_changes_between_members_as_percent_of_their_mean_size": 7.1}, "r²SCAN-D4 against ωB97M-V": {"on_each_member's_sign": {"agree": 4, "disagree": 0}, "on_each_pair's_order": {"agree": 6, "disagree": 0}, "mean_difference": 0.0425, "mean_absolute_difference_as_percent_of_the_mean_size": 2.7, "mean_absolute_difference_in_changes_between_members_as_percent_of_their_mean_size": 13.1}, "B2GP-PLYP-D3(BJ) against ωB97M-V": {"on_each_member's_sign": {"agree": 4, "disagree": 0}, "on_each_pair's_order": {"agree": 6, "disagree": 0}, "mean_difference": 0.0475, "mean_absolute_difference_as_percent_of_the_mean_size": 1.7, "mean_absolute_difference_in_changes_between_members_as_percent_of_their_mean_size": 8.1}, "CCSD(T) against ωB97M-V": {"on_each_member's_sign": {"agree": 4, "disagree": 0}, "on_each_pair's_order": {"agree": 6, "disagree": 0}, "mean_difference": 0.103, "mean_absolute_difference_as_percent_of_the_mean_size": 1.5, "mean_absolute_difference_in_changes_between_members_as_percent_of_their_mean_size": 6.8}}}, {"quantity": "the adiabatic ionisation energy, in eV", "methods_and_checks": ["Single points in PySCF, in a triple-zeta basis with diffuse functions (quadruple zeta for CCSD(T)), on ωB97X-D3(BJ) structures, with a shared spin–orbit shift and, unless the value is vertical, zero-point energy. A member may never have been made. Each ion has the lowest form that any start reached. Other isomers weren't searched for, and may lie lower. The check that follows covers only the members that are marked as within it. On 23 measured adiabatic ionisation energies of transition metals' compounds (small oxides, carbonyls, Cp compounds and three monofluorides), ωB97M-V is off by a mean of 0.22 eV (2.9%), which passes the limit of 5% that was set beforehand, as do its trends."], "members": [{"member": "NbO", "note": "It's within the check.", "ωB97M-V": 6.98, "PBE0-D3(BJ)": 7.26, "r²SCAN-D4": 7.47, "B2GP-PLYP-D3(BJ)": 7.11, "CCSD(T)": 7.18}, {"member": "NbOF", "ωB97M-V": 7.92, "PBE0-D3(BJ)": 8.04, "r²SCAN-D4": 8.08, "B2GP-PLYP-D3(BJ)": 7.92, "CCSD(T)": 7.98}, {"member": "NbOF2", "ωB97M-V": 8.83, "PBE0-D3(BJ)": 8.82, "r²SCAN-D4": 8.72, "B2GP-PLYP-D3(BJ)": 8.74, "CCSD(T)": 8.82}, {"member": "NbOF3", "ωB97M-V": 12.12, "PBE0-D3(BJ)": 12.02, "r²SCAN-D4": 11.93, "B2GP-PLYP-D3(BJ)": 12.41, "CCSD(T)": 12.42}], "agreement": {"margin": 0.05, "all methods": {"on_each_member's_sign": {"agree": 4, "disagree": 0}, "on_each_pair's_order": {"agree": 6, "disagree": 0}}, "PBE0-D3(BJ) against ωB97M-V": {"on_each_member's_sign": {"agree": 4, "disagree": 0}, "on_each_pair's_order": {"agree": 6, "disagree": 0}, "mean_difference": 0.0725, "mean_absolute_difference_as_percent_of_the_mean_size": 1.4, "mean_absolute_difference_in_changes_between_members_as_percent_of_their_mean_size": 7.8}, "r²SCAN-D4 against ωB97M-V": {"on_each_member's_sign": {"agree": 4, "disagree": 0}, "on_each_pair's_order": {"agree": 6, "disagree": 0}, "mean_difference": 0.0875, "mean_absolute_difference_as_percent_of_the_mean_size": 2.6, "mean_absolute_difference_in_changes_between_members_as_percent_of_their_mean_size": 14.1}, "B2GP-PLYP-D3(BJ) against ωB97M-V": {"on_each_member's_sign": {"agree": 4, "disagree": 0}, "on_each_pair's_order": {"agree": 6, "disagree": 0}, "mean_difference": 0.0825, "mean_absolute_difference_as_percent_of_the_mean_size": 1.4, "mean_absolute_difference_in_changes_between_members_as_percent_of_their_mean_size": 7.8}, "CCSD(T) against ωB97M-V": {"on_each_member's_sign": {"agree": 4, "disagree": 0}, "on_each_pair's_order": {"agree": 6, "disagree": 0}, "mean_difference": 0.138, "mean_absolute_difference_as_percent_of_the_mean_size": 1.6, "mean_absolute_difference_in_changes_between_members_as_percent_of_their_mean_size": 6.6}}}, {"quantity": "the adiabatic electron affinity, in eV", "methods_and_checks": ["Single points in PySCF, in a triple-zeta basis with diffuse functions (quadruple zeta for CCSD(T)), on ωB97X-D3(BJ) structures, with a shared spin–orbit shift and, unless the value is vertical, zero-point energy. A member may never have been made. Each ion has the lowest form that any start reached. Other isomers weren't searched for, and may lie lower. The check that follows covers only the members that are marked as within it. On 36 measured adiabatic electron affinities of transition metals' compounds (mostly oxides and carbonyls, with only two halides), ωB97M-V is off by a mean of 0.20 eV (9.8%), which passes the limit of 12% that was set beforehand, as do its trends."], "members": [{"member": "NbO", "note": "It's within the check. In the reference determinant of B2GP-PLYP-D3(BJ), NbO⁻ is a mixture of spins (⟨S²⟩ is 2.24, against 2.00 for a pure triplet), which makes B2GP-PLYP-D3(BJ) less sure.", "ωB97M-V": 1.16, "PBE0-D3(BJ)": 0.93, "r²SCAN-D4": 0.87, "B2GP-PLYP-D3(BJ)": 1.02, "CCSD(T)": 1.26}, {"member": "NbOF", "note": "The doublet of NbOF⁻ lies too close to its quartet to be sure of its spin.", "ωB97M-V": 1.4, "PBE0-D3(BJ)": 1.44, "r²SCAN-D4": 1.39, "B2GP-PLYP-D3(BJ)": 1.34, "CCSD(T)": 1.46}, {"member": "NbOF2", "ωB97M-V": 1.59, "PBE0-D3(BJ)": 1.43, "r²SCAN-D4": 1.35, "B2GP-PLYP-D3(BJ)": 1.54, "CCSD(T)": 1.65}, {"member": "NbOF3", "ωB97M-V": 1.17, "PBE0-D3(BJ)": 1.1, "r²SCAN-D4": 1.03, "B2GP-PLYP-D3(BJ)": 1.03, "CCSD(T)": 1.1}], "agreement": {"margin": 0.05, "all methods": {"on_each_member's_sign": {"agree": 4, "disagree": 0}, "on_each_pair's_order": {"agree": 4, "disagree": 1, "too_close_to_tell": 1}}, "PBE0-D3(BJ) against ωB97M-V": {"on_each_member's_sign": {"agree": 4, "disagree": 0}, "on_each_pair's_order": {"agree": 4, "disagree": 0, "too_close_to_tell": 2}, "mean_difference": -0.105, "mean_absolute_difference_as_percent_of_the_mean_size": 9.4, "mean_absolute_difference_in_changes_between_members_as_percent_of_their_mean_size": 59.2}, "r²SCAN-D4 against ωB97M-V": {"on_each_member's_sign": {"agree": 4, "disagree": 0}, "on_each_pair's_order": {"agree": 4, "disagree": 0, "too_close_to_tell": 2}, "mean_difference": -0.17, "mean_absolute_difference_as_percent_of_the_mean_size": 12.8, "mean_absolute_difference_in_changes_between_members_as_percent_of_their_mean_size": 61.8}, "B2GP-PLYP-D3(BJ) against ωB97M-V": {"on_each_member's_sign": {"agree": 4, "disagree": 0}, "on_each_pair's_order": {"agree": 5, "disagree": 0, "too_close_to_tell": 1}, "mean_difference": -0.0975, "mean_absolute_difference_as_percent_of_the_mean_size": 7.3, "mean_absolute_difference_in_changes_between_members_as_percent_of_their_mean_size": 23.0}, "CCSD(T) against ωB97M-V": {"on_each_member's_sign": {"agree": 4, "disagree": 0}, "on_each_pair's_order": {"agree": 5, "disagree": 0, "too_close_to_tell": 1}, "mean_difference": 0.0375, "mean_absolute_difference_as_percent_of_the_mean_size": 5.5, "mean_absolute_difference_in_changes_between_members_as_percent_of_their_mean_size": 33.6}}}, {"quantity": "the peak of the total cross section for ionisation by electrons, in Å²", "methods_and_checks": ["The binary-encounter-Bethe (BEB) model, on PySCF's Hartree–Fock orbitals with its threshold moved to DFT's ionisation energy, or on G₀W₀'s levels from ωB97X-D3(BJ). Both have core potentials beyond Ne. On 1 measured peak cross section of a transition metal's compound, BEB on Hartree–Fock's levels is off by 0.30 Å² (2.0%), but that is too few to judge."], "members": [{"member": "NbO", "BEB on Hartree–Fock's levels": 6.87, "BEB on G₀W₀'s levels": 7.9}, {"member": "NbOF", "BEB on Hartree–Fock's levels": 6.72, "BEB on G₀W₀'s levels": 8.07}, {"member": "NbOF2", "BEB on Hartree–Fock's levels": 6.9, "BEB on G₀W₀'s levels": 8.21}, {"member": "NbOF3", "BEB on Hartree–Fock's levels": 7.4, "BEB on G₀W₀'s levels": 8.77}], "agreement": {"BEB on G₀W₀'s levels against BEB on Hartree–Fock's levels": {"on_each_member's_sign": {"agree": 4, "disagree": 0}, "on_each_pair's_order": {"agree": 5, "disagree": 1}, "mean_difference": 1.27, "mean_absolute_difference_as_percent_of_the_mean_size": 18.1, "mean_absolute_difference_in_changes_between_members_as_percent_of_their_mean_size": 51.2}}}, {"quantity": "the mean static electronic polarisability, in Å³", "methods_and_checks": ["ωB97M-V without its VV10 term, in PySCF, with all electrons in x2c-TZVPPall and diffuse functions. The polarisability is the electronic part alone, from the dipole in small static fields. The check that follows covers only the members that are marked as within it. On 16 measured polarisabilities (of hydrides, halides, three metallocenes and OsO4), ωB97M-V is off by a mean of 0.31 Å³ (3.6%), which passes the limit of 6% that was set beforehand, as do its trends."], "members": [{"member": "NbO", "ωB97M-V": 15.2}, {"member": "NbOF", "ωB97M-V": 8.95}, {"member": "NbOF2", "ωB97M-V": 6.25}, {"member": "NbOF3", "ωB97M-V": 5.71}]}]}